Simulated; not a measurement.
{"property": "capture of carriers at a defect's level", "host": "4H-SiC", "formula": "SiC", "space_group": "P6_3mc", "defect": "an interstitial W", "symbol": "W_i", "level": "(+2/+1)", "series": ["Capture at the levels of W_i in 4H-SiC", "Capture at the (+2/+1) level of W_i in 4H-SiC, alone and with a neighbouring defect", "Capture at the (+2/+1) level of interstitials in 4H-SiC", "Capture at the (+2/+1) level of interstitial W, in several hosts"], "method": "Every value is calculated by DFT, and not measured, in our plane-wave PAW DFT code. Each is under its method's name: the screened hybrid HSE06; DD-r²SCAN, which is r²SCAN with a share of 1/ε∞ = 0.151 of unscreened exact exchange; the middle-range hybrid HISS; or plain r²SCAN, whose gap is too narrow. The cell has 160 sites, on r²SCAN's lattice, with a shifted 2×2×2 k-mesh and smooth cutoffs centred on 390 eV (HSE06, DD-r²SCAN, HISS and r²SCAN). Each charge's start came from a search of many sites, shapes and spins in r²SCAN and HSE06. HSE06 relaxed those starts. To find two states that a downhill path joins, one charge's structure is then given the other charge and relaxed. Each method relaxed both states at those spins, and followed each along the line through the minima, with closed shells kept unpolarised. Lower electronic states were searched for at both minima's structures, and not at the other points. The points take a looser SCF tolerance than the default, which moved a test's energy by under 0.2 meV. Where the carrier leaves its orbital on the defect, the difference of the two curves is extended as a straight line. Levels have Kumagai and Oba's correction (Phys. Rev. B 89, 195205), and count from that method's own band edges. The ions beyond the cell are added, as a second vibration that a point charge displaces, to the relaxation energies, Huang–Rhys factors, light, barriers and cross-sections. Cross-sections follow Alkauskas, Yan and Van de Walle (Phys. Rev. B 90, 075202), on each method's anharmonic curves. All take HSE06's electron–phonon coupling with the bands within 26 meV of the edge, uncorrected for the cell's charge, and a point charge's Sommerfeld factor at HSE06's harmonic mean mass. That analysis is by our own code. There is no spin–orbit coupling, dispersion term, vibrational entropy or narrowing of the gap by vibrations.", "lab_check": {"result": "This kind missed most of the marks that were set before it was compared with measurements. Only its levels passed. The figures are HSE06's, mostly for Si, Ge and GaN, and no gate oxide or silicon nitride was checked.", "levels": "Passed in HSE06 and DD-r²SCAN, and missed in the other two. 55 of 57 were found, and missed by 0.13 eV on average (10% of the gap), and by up to 0.67. DD-r²SCAN's missed by 0.13, HISS's by 0.18 and r²SCAN's by 0.28. Differences within a host missed by 0.14 eV, which is 90% of their mean size, though those over 0.2 eV had the right sign in 93% of pairs. The only three in oxides (Ga₂O₃ and ZnO) were all about 0.4 eV too shallow (34 to 71% of their depth). HSE06's gaps of GaN and AlN are 8% too narrow, and the other hybrids' 5 to 16% too wide. Oxides' gaps may be further off.", "relaxation_energies": "Missed. 20 were too large by 0.17 eV on average (53% of the measured mean), as an offset and not a factor, and the other hybrids' were larger still. In GaN about 0.07 eV of that comes from how the measured ones are defined. Changes within a host were good to 28%, and those over 0.1 eV had the right sign in 96% of pairs. Ten phonon energies were 37% too low, largely as they leave out the ions beyond the cell.", "light": "Missed. All 16 energies were too low, by 0.45 eV on average (17%; DD-r²SCAN's missed by 12% and HISS's by 11%) and by up to 1.3 in ZnO, though changes over 0.2 eV within a host all had the right sign. Ten widths in GaN were within 11% on average, but their order was unreliable.", "cross_sections": "Missed badly. 30 of 44 got a value. The 16 that release under three times their relaxation energy were off by a median factor of 10, and by up to 10⁵. The other 14 were off by a median factor of about 6,000, and by up to 10¹⁰ or more, nearly all too low, as were all 7 at attractive centres.", "barriers": "Missed. The cross-sections' own had a value for only 11, which missed by 0.02 eV on average, or as much as their size. Of the 16 classical barriers on the curves, 8 were under 0.1 eV, and the rest were 0.12 to 2.3 eV. So a high barrier or a small cross-section here doesn't show that the real capture is slow."}, "known_error": "A random sample, of 69 levels of 25 defects, was repeated in HSE06 in a cell about twice as large, at one k-point. In gaps over 2 eV the levels moved by 0.3% of the gap on average, the relaxation energies by 1.5% of their mean and the barriers by 5% of theirs. In narrower gaps those were 1.3%, 7% and 27%, the last mostly in a few cases. Cross-sections typically moved under twofold, but at worst by over 10⁵ (in Ge). By the later, fuller set of those repeats, about one in nine distances between the minima, and one in seven Huang–Rhys factors, moved by 10% or more. Searching 26 crossings in all coordinates changed their barriers by about 20% of their mean, and lowered 5 by over 0.1 eV. In a small cell, VASP's HSE06 repeated 172 sums of the two relaxation energies to 0.3% of their mean in the wider gaps, and to 0.5% in the narrower. In one more it ended in another electronic state, and was 55% higher. A barrier that rests on an extended curve is rough. Searching 47 defects again, with three times the random moves, found a state that was over 0.1 eV lower at 5 of their 154 stable charges (3%), all in oxides.", "definitions": "Q is the mass-weighted distance along the straight line from the higher charge's minimum (x = 0) to the lower's (x = 1). A charge's relaxation energy is its energy at the other's structure above its own minimum. Its phonon energy is from the cell's curvature along Q about that minimum, and its Huang–Rhys factor counts the phonons in its relaxation. A barrier on the curves is the least classical energy at which the two states meet, with the carrier at its band's edge. Tunnelling or a crossing off the line can make a real activation energy far lower, and a repulsive centre's field adds to it. Marcus's is (released − λ)²/4λ, for the mean relaxation energy λ, where the two are within twofold. A capture is inverted if it releases more than the final charge's relaxation energy. Light's energies are vertical ones, between the level and that band's edge. They're given where they lie in the gap and both charges keep the carrier on the defect, and don't show that it glows. A width is at half height, for a Gaussian. It takes one vibration along the line for all those in the cell, and so is narrower than they would give wherever soft and stiff ones both take part. A cross-section is for direct capture by many phonons alone, into one final structure, and is the coefficient over √(3kT/m), with the density-of-states mass. It leaves out capture through excited or hydrogen-like states, other vibrations, Auger capture and light, so a real one can be far larger. The carrier is taken to be in its band, though many oxides trap holes by themselves. A host's atom between the sites, with an empty site beside it, has sometimes just swung aside by about 1 Å, with its bonds whole. A small v is a vacancy.", "band_gap_eV": {"HSE06": 3.14, "DD-r²SCAN": 3.5, "HISS": 3.68, "r²SCAN": 2.61}, "level_above_valence_band_eV": {"HSE06": 1.21, "DD-r²SCAN": 1.32, "HISS": 1.48, "r²SCAN": 0.87}, "distance_between_the_minima_u½Å": {"HSE06": 2.58, "DD-r²SCAN": 2.45, "HISS": 2.29, "r²SCAN": 2.68}, "longest_move_of_an_atom_Å": {"HSE06": 0.31, "DD-r²SCAN": 0.29, "HISS": 0.25, "r²SCAN": 0.32}, "part_of_each_relaxation_energy_from_ions_beyond_the_cell_eV": 0.09, "states": [{"charge": 2, "net_spin_μB": 0, "structure_in_HSE06": "One W lies between the sites, with 6 C at 2.09 to 2.40 Å and 6 Si at 2.23 to 2.66 Å. Of the host's other atoms, these have drawn apart: Si–C from 1.90 to 2.47 Å. Only an atom's twelve nearest neighbours are counted, and others may be as near as the last.", "relaxation_energy_eV": {"HSE06": 0.43, "DD-r²SCAN": 0.43, "HISS": 0.42, "r²SCAN": 0.44}, "phonon_energy_meV": {"HSE06": 23, "DD-r²SCAN": 24, "HISS": 24, "r²SCAN": 23}, "Huang_Rhys_factor": {"HSE06": 16.0, "DD-r²SCAN": 15.0, "HISS": 15.0, "r²SCAN": 16.0}}, {"charge": 1, "net_spin_μB": 1, "structure_in_HSE06": "One W lies between the sites, with 6 C at 2.19 to 2.31 Å and 6 Si at 2.21 to 2.55 Å. Only an atom's twelve nearest neighbours are counted, and others may be as near as the last.", "relaxation_energy_eV": {"HSE06": 0.46, "DD-r²SCAN": 0.45, "HISS": 0.5, "r²SCAN": 0.41}, "phonon_energy_meV": {"HSE06": 29, "DD-r²SCAN": 30, "HISS": 31, "r²SCAN": 28}, "Huang_Rhys_factor": {"HSE06": 13.0, "DD-r²SCAN": 13.0, "HISS": 14.0, "r²SCAN": 12.0}}], "electron_capture": {"reaction": "W_i(+2) + e⁻ → W_i(+1)", "centre": "attractive", "energy_released_eV": {"HSE06": 1.93, "DD-r²SCAN": 2.19, "HISS": 2.2, "r²SCAN": 1.73}, "barrier_rests_on_an_extended_curve_in": "DD-r²SCAN and HISS", "barrier_on_the_curves_eV": {"HSE06": "not found, as too few points count", "DD-r²SCAN": "over 2.5", "HISS": "over 2.5", "r²SCAN": "not found, as too few points count"}, "Marcus's_barrier_eV": {"HSE06": 1.24, "DD-r²SCAN": 1.72, "HISS": 1.66, "r²SCAN": 1.01}, "emitted_light_eV": {"HSE06": 1.47, "DD-r²SCAN": 1.73, "HISS": 1.7, "r²SCAN": 1.32}, "its_width_at_0_K_eV": {"HSE06": 0.29, "DD-r²SCAN": 0.3, "HISS": 0.32, "r²SCAN": 0.28}, "absorbed_light_that_frees_the_carrier_eV": {"HSE06": 2.36, "DD-r²SCAN": 2.62, "HISS": 2.62, "r²SCAN": 2.17}, "doubts_on_the_cross_section": "An attractive centre often captures much faster through its hydrogen-like states.", "direct_multiphonon_cross_section_at_300_K_cm²": {"DD-r²SCAN": "under 1e-24", "HISS": "under 1e-24"}, "in_HSE06": {"coupling_eV_per_u½Å": 0.022, "coupling_taken_at": "W_i(+1)", "Sommerfeld_factor_at_300_K": 19.0}}, "hole_capture": {"reaction": "W_i(+1) + h⁺ → W_i(+2)", "centre": "repulsive", "energy_released_eV": {"HSE06": 1.21, "DD-r²SCAN": 1.32, "HISS": 1.48, "r²SCAN": 0.87}, "Marcus's_barrier_eV": {"HSE06": 0.33, "DD-r²SCAN": 0.43, "HISS": 0.57, "r²SCAN": 0.12}, "emitted_light_eV": {"HSE06": 0.78, "DD-r²SCAN": 0.88, "HISS": 1.06, "r²SCAN": 0.44}, "its_width_at_0_K_eV": {"HSE06": 0.29, "DD-r²SCAN": 0.3, "HISS": 0.3, "r²SCAN": 0.29}, "absorbed_light_that_frees_the_carrier_eV": {"HSE06": 1.67, "DD-r²SCAN": 1.77, "HISS": 1.98, "r²SCAN": 1.29}, "doubts_on_the_cross_section": "With the coupling at W_i(+1) instead, HSE06 gives 9.8e-23 cm².", "direct_multiphonon_cross_section_at_300_K_cm²": {"HSE06": 2e-21, "DD-r²SCAN": 3.6e-22, "HISS": 1.2e-23, "r²SCAN": 4.6e-19}, "its_range_among_the_hybrids_in_decades": 2.2, "in_HSE06": {"coupling_eV_per_u½Å": 0.014, "coupling_taken_at": "W_i(+2)", "Sommerfeld_factor_at_300_K": 0.0028, "coefficient_at_300_K_cm³_per_s": 1.9e-14, "cross_section_cm²": {"150 K": 2.4e-22, "450 K": 7.2e-21}, "its_activation_energy_near_300_K_eV": 0.08}}, "agreement_between_methods": {"the_level_lies": {"in the gap's lower half": "HSE06, DD-r²SCAN, HISS and r²SCAN"}, "the_lower_barrier_on_the_curves_is": {"the hole's": "DD-r²SCAN and HISS"}, "the_electron's_capture_is": {"inverted": "HSE06, DD-r²SCAN, HISS and r²SCAN"}, "the_hole's_capture_is": {"inverted": "HSE06, DD-r²SCAN, HISS and r²SCAN"}, "range_of_λ_among_the_hybrids_as_percent_of_its_mean": 4}, "atoms_in_HSE06": {"orbital_that_takes_the_carrier": "By Löwdin's projections at x = 0.5 and one k-point, which can make like atoms differ, it has 55% on W1 (mostly d), 12% on C1 (mostly p) and 5% on C2 (mostly p), and 3% on the half of the atoms that is furthest from the defect.", "bonds_and_near_distances_that_change_most_Å_from_+2_to_+1": ["Si1–C1 2.468 → 2.050", "Si4–W1 2.662 → 2.552", "C1–W1 2.085 → 2.193", "C6–W1 2.397 → 2.311", "C5–Si1 1.917 → 1.999", "Si1–C4 1.917 → 1.997"], "columns": "atom | place at x = 0, in Å from the defect's middle | move to x = 1, in Å | moments at x = 0 and 1, in μB | Bader charges likewise", "nearest_atoms": ["W1 | 0.00 0.00 0.00 | -0.10 -0.03 -0.04 | 0.00 0.50 | 0.39 0.19", "C1 | 1.44 0.89 1.22 | 0.08 0.01 -0.11 | 0.00 0.05 | -2.43 -2.73", "C2 | -0.16 -1.85 1.12 | 0.05 -0.06 -0.02 | 0.00 0.05 | -2.63 -2.73", "C3 | -1.70 0.85 1.12 | -0.03 0.05 -0.01 | 0.00 0.05 | -2.70 -2.73", "Si1 | 1.60 0.94 -1.24 | 0.05 0.04 0.30 | 0.00 0.03 | 2.65 2.72", "Si2 | -0.12 -2.01 -0.99 | 0.01 -0.04 0.05 | 0.00 0.03 | 2.73 2.72", "Si3 | -1.84 0.94 -0.92 | -0.02 0.03 -0.02 | 0.00 0.03 | 2.75 2.72", "C4 | 1.47 -0.95 -1.53 | 0.00 0.01 0.06 | 0.00 0.01 | -2.68 -2.65", "C5 | -0.11 1.76 -1.52 | 0.01 0.01 0.04 | 0.00 0.01 | -2.68 -2.65", "C6 | -1.65 -0.92 -1.48 | -0.03 -0.02 0.01 | 0.00 0.01 | -2.69 -2.66", "Si4 | -1.74 -0.97 1.76 | 0.04 0.01 -0.05 | 0.00 0.02 | 2.87 2.82"]}, "curves_in_HSE06": {"columns": "x | Q in u½Å | the cell's energy in eV above its own minimum, of W_i(+2) | of W_i(+1). Brackets mark a point that the curve leaves out, as one charge's electrons are changing their state there or before it, and a dash one that wasn't obtained.", "points": ["-2.09 | -5.39 | 2.604 | –", "-1.58 | -4.08 | 1.414 | (2.179)", "-1.09 | -2.82 | 0.630 | 1.478", "-0.61 | -1.57 | 0.178 | 0.851", "0.00 | 0.00 | 0.000 | 0.373", "0.25 | 0.65 | 0.025 | 0.235", "0.50 | 1.29 | 0.092 | 0.120", "0.75 | 1.94 | 0.197 | 0.035", "1.00 | 2.58 | 0.341 | 0.000", "1.52 | 3.92 | 0.899 | 0.277", "1.73 | 4.46 | 1.347 | 0.644", "1.99 | 5.13 | (2.258) | 1.463", "2.22 | 5.72 | (3.551) | 2.675"]}, "host_crystal": {"primitive_cell_Å": ["3.0779 0.0000 0.0000", "-1.5390 2.6655 0.0000", "0.0000 0.0000 10.0772"], "supercell_matrix": [[0, 4, 0], [2, -1, -1], [-5, -2, 0]], "nearest_image_Å": 12.3, "means_over_directions_in_r²SCAN": {"optical_permittivity": 6.64, "static_permittivity": 10.0, "mean_longitudinal_optical_phonon_meV": 121}, "masses_of_one_band_and_valley_in_HSE06": {"electron": {"density_of_states": 0.35, "harmonic_mean": 0.34}, "hole": {"density_of_states": 1.6, "harmonic_mean": 0.68}}}, "run_times": ["HSE06 relaxation and search for lower electronic states in our DFT code, 3 runs (161 atoms): 25 to 33 s each on one H100.", "HSE06 in our DFT code: both charges' relaxations, the points of both curves, and the searches for lower electronic states (161 atoms): 294 s on one H100.", "HSE06 relaxation of the perfect supercell, and band edges in the primitive cell, in our DFT code (160 atoms): 12 s on one H200.", "HSE06 electron–phonon couplings with the band edges in our DFT code (161 atoms): 116 s on one H100.", "DD-r²SCAN in our DFT code: both charges' relaxations, the points of both curves, and the searches for lower electronic states (161 atoms): 415 s on one H100.", "DD-r²SCAN relaxation of the perfect supercell, and band edges in the primitive cell, in our DFT code (160 atoms): 15 s on one H100.", "HISS in our DFT code: both charges' relaxations, the points of both curves, and the searches for lower electronic states (161 atoms): 352 s on one H100.", "HISS relaxation of the perfect supercell, and band edges in the primitive cell, in our DFT code (160 atoms): 33 s on one H200.", "r²SCAN in our DFT code: both charges' relaxations, the points of both curves, and the searches for lower electronic states (161 atoms): 1,501 s on 32 vCPUs (AMD EPYC 9755).", "r²SCAN relaxation of the perfect supercell, and band edges in the primitive cell, in our DFT code (160 atoms): 17 s on 32 vCPUs (AMD EPYC)."]}